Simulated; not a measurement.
{"formula": "Cu2GeSe3", "space_group": "Cc", "property": "surface energy and work function", "of": {"face": "(0 1 0)", "termination": "CuGeSe2, with Cu2Se2 at 1.95 Å beneath it as cut"}, "method": {"name": "r²SCAN on a slab", "program": "dft", "known_error": "In our r²SCAN tests, work functions were 0.2 eV too low on average and up to 0.7 (37 faces of 16 crystals), and five elements' mean surface energies within 21% of measurement; compounds' are untested."}, "notes": ["The surface stress is rough: in our test on one face of a metal, it went from 0.8 to 1.9 N/m with the mesh and the thickness.", "The cut breaks 4.6 Cu–Se (2.39 Å) and 4.6 Ge–Se (2.48 Å) bonds per nm², for the two new faces together.", "The slab is bare and stoichiometric. A learned potential (PET-OMat) chose its cut and starting positions, from which r²SCAN relaxed it. A reconstruction may have been missed, and no other thickness was tried.", "The remaining notes are on the crystal's structure and ground state.", "r²SCAN puts Cu's and Ag's filled d levels too high, so such a compound's gap is typically 0.6 to 1.1 eV too narrow, and can close."], "caution": "Some of these results are doubtful; see the notes after them.", "values": {"surface_energy_J_per_m2": 0.41, "work_function_eV": null, "tensile_surface_stress_averaged_over_directions_N_per_m": 0.8, "outer_atoms_move_out_from_slab_middle_A": {"Ge": -0.5, "Se": 0.21, "Cu": -0.59}}, "structure": {"cell": {"a": 6.784, "b": 11.822, "c": 6.826, "beta": 109.16}, "sites": [["Cu", "4a", 0, 0.0842, 0], ["Cu", "4a", 0.0117, 0.2521, 0.5025], ["Ge", "4a", 0.0228, 0.4129, 0.0196], ["Se", "4a", 0.3798, 0.0847, 0.1314], ["Se", "4a", 0.3851, 0.2498, 0.6321], ["Se", "4a", 0.3931, 0.4151, 0.1281]], "relaxed_in": "r²SCAN", "starting_structure": "a measured one from the Crystallography Open Database", "slab": {"atoms": 24, "thickness_A": 11.8, "surface_cell": {"a": 6.78, "b": 6.83, "gamma": 70.8}}}, "ground_state": {"method": "r²SCAN", "program": "dft", "energy_above_hull_meV_per_atom": 12, "magnetic_order": "none"}, "notes_on_the_results": {"notes": ["The crystal has next to no gap, but the slab has one of 0.30 eV, and its Fermi level is taken at the middle of that. So its levels are unreliable, and aren't given as values.", "Another cut of this face gives 0.43 J/m², as the mean of its two sides."]}, "run_times": {"this_property": ["The learned potential PET-OMat, first guess at the structure, which DFT may not use (12 atoms): 7 s on 4 vCPUs (Intel Xeon).", "The learned potential PET-OMat, screening and relaxations of candidate slabs, 3 runs (at most 112 atoms): from 47 s (1 face) to 5.4 min (15 faces) on 16 vCPUs, summing to 7.2 min.", "r²SCAN relaxation in a fixed cell, 5 runs (cell with vacuum): from 80 s (24 atoms, 36 k-points, 5 steps) to 3.1 min (48 atoms, 18 k-points, 6 steps) on 16 vCPUs, summing to 11 min.", "r²SCAN single point, 9 runs: from 50 s (12 atoms, 704 k-points) to 2.0 min (24 atoms, 384 k-points) on 16 vCPUs (AMD EPYC), summing to 13 min.", "r²SCAN single point with band energies, 3 runs (cell with vacuum): from 99 s (24 atoms, 64 k-points, bands at 20 k-points) to 4.7 min (48 atoms, 32 k-points, bands at 17 k-points) on 16 vCPUs, summing to 8.1 min.", "Together these used 10 vCPU-hours.", "These runs were for 5 cuts of its faces together."]}}